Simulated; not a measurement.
{"formula": "La8NiIr3Au4", "space_group": "R-3m", "property": "plasma frequency and Fermi velocity", "method": {"name": "r²SCAN", "program": "The DFT code and BoltzTraP2 26.3.1", "known_error": "In our tests on 28 metals, its plasma frequencies missed the measured ones by 13% in the median and were mostly too high, most of all in the magnets Fe and FeSn, at 1.7 and 2.6 times the measured."}, "notes": ["BoltzTraP2 interpolated the bands from 3009 irreducible k-points. The sums over the Fermi surface are at 300 K, without spin–orbit coupling. The plasma frequency is Drude's, unscreened. All electrons are taken to have one mean free path λ, which isn't calculated. Correlations that make electrons heavier are left out."], "structure": {"cell": {"a": 8.44, "c": 21.617}, "sites": [["La", "6c", 0, 0, 0.26], ["La", "18h", 0.1654, 0.8346, 0.5936], ["Ni", "3a", 0, 0, 0], ["Ir", "9e", 0.5, 0, 0], ["Au", "3b", 0, 0, 0.5], ["Au", "9d", 0.5, 0, 0.5]], "relaxed_in": "r²SCAN", "starting_structure": "a calculated one from the Alexandria database"}, "values": {"plasma_frequency_eV": 3.28, "rms_fermi_velocity_1e5_m_per_s": 4.54, "resistivity_times_mean_free_path_1e-16_ohm_m2": 23.4, "lowest_plasma_frequency_eV": 3.06, "highest_plasma_frequency_eV": 3.67, "resistivity_times_mean_free_path_along_best_axis_1e-16_ohm_m2": 19.4, "resistivity_times_mean_free_path_along_worst_axis_1e-16_ohm_m2": 26.0}, "ground_state": {"method": "r²SCAN", "program": "dft", "energy_above_hull_meV_per_atom": 52, "magnetic_order": "none"}, "notes_on_the_results": {"notes": ["The plasma frequency is 3.06 eV in the ab plane and 3.67 along c, with a root mean square of 3.28. On their own k-mesh, these sums have 0.55 states per eV and atom at the Fermi level.", "The resistivity times λ is 26.0 × 10⁻¹⁶ Ω m² in the ab plane and 19.4 along c, with a harmonic mean of 23.4."]}, "run_times": {"this_property": ["r²SCAN single point with band energies, 16 runs (16 atoms, 5×5×5 k-mesh): from 26 s (bands at 32 k-points) to 2.1 min (bands at 602 k-points) on 16 vCPUs, summing to 15 min.", "BoltzTraP2, band interpolation and Boltzmann transport, 6 runs (16 atoms, 9 bands): from 5 s (32 irreducible k-points) to 1.7 min (3,009 irreducible k-points) on 4 vCPUs (AMD EPYC), summing to 2.4 min.", "Together these used 4.1 vCPU-hours."]}}